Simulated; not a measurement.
{"formula": "Fe2Ni8Ge", "space_group": "C2/m", "property": "Bader charges", "method": {"name": "r²SCAN, with Bader's analysis of the density", "program": "our DFT code", "known_error": "In our tests on over 100 crystals, our DFT code's and VASP's mean charges of an element differed by 0.01 e in the median, and by about 0.3 e at most, in perchlorates, where our DFT code's match a calculation with all the electrons."}, "notes": ["Sites are numbered by element in the order of the structure's list, and are given only where an element's atoms differ by 0.05 e or more.", "A Bader charge is not an oxidation state: in a salt it's usually smaller, and in an alloy it also counts how the atoms share the space.", "Our own script averages the atoms' charges, and gives any maximum of the density on a bond between two like atoms of a non-metal or metalloid to those atoms.", "Electrons between the atoms, as in an electride, count as an atom's unless the density has a maximum there.", "The remaining notes are on the crystal's structure and ground state.", "r²SCAN puts the magnetic metals Cr, Fe and Co too low in energy beside many of their compounds, so one that has been made can seem unstable, most of all where that element is among its competing phases.", "r²SCAN can give a metal moments that are too large, or that the real one lacks, and can choose the wrong order."], "values": {"mean_charges_e": {"Fe": 0.45, "Ni": -0.13, "Ge": 0.12}, "charges_of_unlike_sites_e": {"Ni1": -0.13, "Ni2": -0.14, "Ni3": -0.15, "Ni4": -0.09}, "mean_basin_volumes_Å3": {"Fe": 10.3, "Ni": 11.0, "Ge": 12.8}}, "structure": {"cell": {"a": 12.671, "b": 3.552, "c": 5.571, "beta": 105.36}, "sites": [["Fe", "4i", 0.275, 0, 0.354], ["Ni", "4i", 0.0922, 0, 0.4554], ["Ni", "4i", 0.1809, 0, 0.9102], ["Ni", "4i", 0.3599, 0, 0.8129], ["Ni", "4i", 0.4549, 0, 0.276], ["Ge", "2a", 0, 0, 0]], "relaxed_in": "r²SCAN", "starting_structure": "a calculated one from the Alexandria database"}, "ground_state": {"method": "r²SCAN", "program": "our DFT code", "energy_above_hull_meV_per_atom": 60, "magnetic_order": "ferromagnetic"}, "run_times": {"this_property": ["Our DFT code, r²SCAN single point with Bader charges (11 atoms, 800 k-points, spin-polarised): 1.7 min on 16 vCPUs (Intel Xeon)."]}}